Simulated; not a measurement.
{"formula": "Ni5RhSe8", "space_group": "F-43m", "property": "orbital make-up of the electronic states", "method": {"name": "r²SCAN, with Löwdin's projections of the states", "program": "our DFT code", "known_error": "In our tests on 61 crystals, our DFT code and VASP agreed within 0.05 eV on a centre and 1 point on a share nine times in ten, but another choice of orbitals often changes a share by 10 to 60% of itself, and typically moves a centre by 0.1 eV, or by 0.3 for an early metal's d and 0.7 for a metal's p."}, "notes": ["Our DFT code projects the states on free atoms' orbitals, made orthogonal by Löwdin's method, and our own script averages over energy, so counts and shares are approximate.", "A shell's centre is the mean energy of the middle 80% of its filled states, over all its element's atoms, and its marks are the means around their 10% and 90% points. Its count includes its share of the bonds, so a formally empty shell has one too.", "Energies are from the Fermi level, and states are counted down to −12 eV, or −17 for Se 4p. A shell may have gaps between its marks, so its centre is a mean and needn't be a level. Weight in a distant band can pull a mark far out, and the centre too.", "Densities of states are of both spins, and are converged to about 5%, except beside narrow peaks and in dips. Those at the Fermi level are averaged over about 0.1 eV, so beside a steep edge they take in its tail.", "The rest of the states lies in shells that aren't named, such as most elements' outer s, or in no orbital, as between the atoms. Most metals' empty p shells aren't projected on, so their neighbours' counts and shares take in part of that weight.", "These states are calculated without spin–orbit coupling, which would split Se 4p."], "caution": "The crystal's structure or ground state is in some doubt; see the notes after the results.", "values": {"filled_shells": {"Ni 3d": {"electrons_per_atom": 8.7, "centre_eV": -2.51, "lower_mark_eV": -4.4, "upper_mark_eV": -1.2}, "Rh 4d": {"electrons_per_atom": 8.1, "centre_eV": -2.7, "lower_mark_eV": -5.3, "upper_mark_eV": -0.8}, "Se 4p": {"electrons_per_atom": 4.4, "centre_eV": -4.2, "lower_mark_eV": -6.4, "upper_mark_eV": -1.3}}, "states_at_the_fermi_level_per_eV_per_atom": 0.43, "mean_states_per_eV_per_atom_in_ranges_from_the_fermi_level": {"−1.5 to 0 eV": 0.66, "−0.3 to 0 eV": 0.45, "0 to 0.3 eV": 0.52, "0 to 1.5 eV": 0.68}, "shares_at_the_fermi_level_percent": {"Se 4p": 45, "Ni 3d": 39, "Rh 4d": 9, "the rest": 7}, "states_at_the_fermi_level_per_eV_per_atom_of_its_element": {"Ni 3d": 0.47, "Rh 4d": 0.51, "Se 4p": 0.34}}, "structure": {"cell": {"a": 10.002}, "sites": [["Ni", "4a", 0, 0, 0], ["Ni", "16e", 0.6255, 0.6255, 0.6255], ["Rh", "4c", 0.25, 0.25, 0.25], ["Se", "16e", 0.3863, 0.3863, 0.3863], ["Se", "16e", 0.8667, 0.8667, 0.8667]], "relaxed_in": "r²SCAN", "starting_structure": "a calculated one from the Alexandria database"}, "ground_state": {"method": "r²SCAN", "program": "our DFT code", "energy_above_hull_meV_per_atom": 36, "magnetic_order": "ferrimagnetic", "kind_of_order_is_decided_in_this_method": false}, "notes_on_the_results": {"notes": ["Within 1.5 eV of the Fermi level the density of states, per eV and atom and averaged over about 0.1 eV, is highest (1.07) at −1.30 eV. Within 1.5 eV of the Fermi level it is lowest (0.42) at −0.50 eV.", "The remaining notes are on the crystal's structure and ground state.", "The magnetic order is undecided, since the lowest states are too close to rank with confidence. DFT often gives a metal weak moments that the real one lacks, so this one's may not be real."]}, "run_times": {"this_property": ["Our DFT code, r²SCAN single point with density of states (14 atoms, 6×6×6 k-mesh, 12×12×12 k-mesh for the density of states, spin-polarised): 1.8 min on 16 vCPUs (Intel Xeon)."]}}